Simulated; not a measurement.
{"formula": "LiCrP2O7", "space_group": "P2_1", "property": "band gap", "method": {"name": "HSE06, without phonons or spin–orbit coupling", "program": "dft", "known_error": "In our tests on 44 magnetic insulators of 3d metals, HSE06 missed the measured gap, mostly an edge of absorption, by 0.7 eV on average, and was usually too wide."}, "notes": ["The least direct gap is taken within one spin.", "HSE06's band edges were sought on its k-mesh, at points where the ground state's bands lie at or near their edges, and where its own levels pointed to a narrower gap. So a place that symmetry doesn't fix is usually taken from those bands, and is only rough.", "Excitations within a partly filled d shell can absorb light far below this gap.", "Coordinates of k are in the reciprocal axes of the conventional cell.", "The remaining notes are on the crystal's structure and ground state.", "r²SCAN+U can choose the wrong magnetic order, or give one to a crystal that really has none."], "caution": "The crystal's structure or ground state is in some doubt; see the notes after the results.", "structure": {"cell": {"a": 4.791, "b": 8.01, "c": 6.94, "beta": 108.9}, "sites": [["Li", "2a", 0.1782, 0, 0.1754], ["Cr", "2a", 0.2161, 0.3645, 0.2287], ["P", "2a", 0.2082, 0.0812, 0.5852], ["P", "2a", 0.4021, 0.6847, 0.0219], ["O", "2a", 0.0629, 0.5431, 0.3573], ["O", "2a", 0.1313, 0.1712, 0.3819], ["O", "2a", 0.1854, 0.8291, 0.9776], ["O", "2a", 0.2492, 0.5165, 0.0111], ["O", "2a", 0.3944, 0.9273, 0.5864], ["O", "2a", 0.3952, 0.183, 0.1067], ["O", "2a", 0.4022, 0.2159, 0.7463]], "relaxed_in": "r²SCAN+U (U = 1 eV on Cr)", "starting_structure": "a measured one from the Crystallography Open Database"}, "values": {"band_gap_eV": 4.67, "gap_type": "indirect", "valence_top_at": "zone-boundary point k = (0.5, 0, −0.5)", "conduction_bottom_at": "near k = (0.25, 0, 0.23)", "least_direct_gap_eV": 4.8, "least_direct_gap_at": "near k = (0.38, 0, 0.25)", "sizes_of_the_largest_moments_within_atomic_spheres_μB": {"Cr": 2.45}}, "ground_state": {"method": "r²SCAN+U", "program": "dft", "energy_above_hull_meV_per_atom": 0, "band_gap_eV": 3.12, "magnetic_order": "ferromagnetic", "kind_of_order_is_decided_in_this_method": false}, "notes_on_the_results": {"notes": ["Both edges belong to the majority spin.", "The remaining notes are on the crystal's structure and ground state.", "The magnetic order is undecided, since the lowest states are too close to rank with confidence.", "The gap depends on the order: in r²SCAN+U and on the same k-points, another state, with opposed spins and no net moment, has a gap that is 0.31 eV wider."]}, "run_times": {"this_property": ["HSE06 single point with band energies (22 atoms, 24 k-points, bands at 6 k-points, spin-polarised): 78 s on 16 vCPUs (AMD EPYC)."]}}